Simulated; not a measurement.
{"formula": "SrSiO3", "space_group": "P2_1/c", "property": "surface energy and band edges", "of": {"face": "(1 0 0)", "termination": "O, with O at 0.29 Å and Si at 0.98 Å beneath it as cut"}, "method": {"name": "r²SCAN on a slab, with HSE06 for the band edges that are marked so", "program": "dft", "known_error": "In our tests on ten faces, ionisation energies were on average 0.4 eV off in HSE06 and 0.8 in r²SCAN, and up to 1.1 and 1.7 too low (MgO), and seven faces' affinities 0.3 and 0.4 eV off on average, and up to 0.9 and 1.2; the surface energy is untested."}, "notes": ["The band edges are the crystal's own, and leave out the face's states in the gap.", "The cut parts a slightly buckled plane of atoms, and a face that ends in the whole plane can have very different values.", "The cut breaks 14.6 Sr–O (2.53 to 2.77 Å) bonds per nm², for the two new faces together.", "The slab is bare and stoichiometric. A learned potential (PET-OMat) chose its cut and starting positions, from which r²SCAN relaxed it, with its middle held. A reconstruction may have been missed.", "The remaining notes are on the crystal's structure and ground state.", "The measured crystal that matches it was made under high pressure, and may be only metastable at normal pressure.", "A real form can lie above another if it is made at high pressure or temperature. DFT can also misrank two forms, as r²SCAN puts rutile above anatase, and hcp Co above bcc.", "The gap in r²SCAN is typically 20 to 30% too narrow, by our tests."], "caution": "The crystal's structure or ground state is in some doubt; see the notes after the results.", "values": {"surface_energy_J_per_m2": 0.85, "ionisation_energy_eV": 7.28, "electron_affinity_eV": 1.8, "ionisation_energy_hse06_eV": 8.07, "electron_affinity_hse06_eV": 1.56, "gap_at_face_eV": 4.55, "filled_surface_states_above_valence_top_eV": 0.52, "empty_surface_states_below_conduction_bottom_eV": 0.41, "tensile_surface_stress_averaged_over_directions_N_per_m": -0.4, "outer_atoms_move_out_from_slab_middle_A": {"O": -0.22}}, "structure": {"cell": {"a": 7.476, "b": 6.079, "c": 13.487, "beta": 117}, "sites": [["Sr", "4e", 0.2151, 0.0994, 0.1256], ["Sr", "4e", 0.2565, 0.5907, 0.3404], ["Si", "4e", 0.1586, 0.0881, 0.4081], ["Si", "4e", 0.4505, 0.6498, 0.1183], ["O", "4e", 0.0122, 0.6163, 0.8529], ["O", "4e", 0.0564, 0.176, 0.8997], ["O", "4e", 0.3072, 0.0898, 0.3441], ["O", "4e", 0.318, 0.0596, 0.5422], ["O", "4e", 0.3979, 0.629, 0.5471], ["O", "4e", 0.4333, 0.6737, 0.2312]], "relaxed_in": "r²SCAN", "starting_structure": "a measured one from the Crystallography Open Database", "slab": {"atoms": 120, "thickness_A": 20.0, "surface_cell": {"a": 6.08, "b": 13.49, "gamma": 90.0}}}, "ground_state": {"method": "r²SCAN", "program": "dft", "energy_above_hull_meV_per_atom": 26, "magnetic_order": "none"}, "notes_on_the_results": {"notes": ["The remaining notes are on the crystal's structure and ground state.", "The crystal lies 26 meV per atom above another structure of this formula, a measured one (COD 2006166) in space group C2/c."]}, "run_times": {"this_property": ["The learned potential PET-OMat, first guess at the structure, which DFT may not use (40 atoms): 17 s on 4 vCPUs (AMD EPYC).", "The learned potential PET-OMat, screening and relaxations of candidate slabs, 4 runs: from 2.6 min (at most 128 atoms, 1 face) to 20 min (at most 128 atoms, 13 faces) on 16 vCPUs (AMD EPYC), summing to 37 min.", "r²SCAN relaxation in a fixed cell, 8 runs (cell with vacuum): from 26 s (40 atoms, 9 k-points, 6 steps) to 1.7 min (80 atoms, 9 k-points, 9 steps) on 16 vCPUs (AMD EPYC), summing to 8.8 min.", "r²SCAN single point, 13 runs: from 10 s (40 atoms, 24 k-points) to 84 s (120 atoms, 8 k-points, cell with vacuum) on 16 vCPUs (AMD EPYC), summing to 7.3 min.", "r²SCAN single point (40 atoms, 4 k-points, cell with vacuum): 32 s on 4 vCPUs (AMD EPYC).", "r²SCAN single point with band energies, 4 runs (cell with vacuum): from 94 s (80 atoms, 12 k-points, bands at 16 k-points) to 2.9 min (120 atoms, 8 k-points, bands at 14 k-points) on 16 vCPUs (AMD EPYC), summing to 8.4 min.", "r²SCAN single point with band energies, 2 runs (40 atoms, bands at 1 k-point): 18 s (12 k-points) and 21 s (18 k-points) on 4 vCPUs (AMD EPYC).", "HSE06 single point with band energies (40 atoms, 12 k-points, bands at 1 k-point): 47 s on 16 vCPUs (AMD EPYC).", "HSE06 single point, 3 runs (cell with vacuum): from 7.2 min (40 atoms, 4 k-points) to 62 min (80 atoms, 2 k-points) on 16 vCPUs (AMD EPYC), summing to 81 min.", "Together these used 38 vCPU-hours.", "These runs were for 4 cuts of its faces together."]}}